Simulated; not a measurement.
{"formula": "Zr2CSb", "space_group": "P6_3/mmc", "property": "relaxed structure and formation energy", "method": {"name": "r²SCAN", "program": "dft", "known_error": "On compounds other than oxides and halides in our tests, it missed measured formation enthalpies by 0.06 eV per atom and volumes by 1.6% on average. Its competing phases and elements may have used any of our builds. Put on one zero, their energies agreed within 0.13 meV per atom in nine of ten, but about one magnetic run in fifty ended in another state."}, "notes": ["A learned potential took the relaxation's first steps, and DFT finished it. No distortion of lower symmetry was looked for, except any that an order of spins or orbitals brings, so the crystal may be unstable against one.", "The values with spin–orbit coupling rest on a further run, with no atom moved. All the others leave it out.", "The hull is built from a list of measured and predicted phases of these elements, in the same method. Most of those were relaxed by a learned potential and then loosely by DFT, which in a few left the potential's cell as it was.", "In our tests the cohesive energies of 22 transition metals missed by 0.4 eV per atom on average, and a compound carries its elements' errors in proportion.", "The states at the Fermi level are averaged over about 0.1 eV.", "The formation energy is relative to ω-Zr (lower in r²SCAN than its usual form), graphite and rhombohedral Sb.", "Our list of phases has no other structure of this formula, so none was compared."], "values": {"formation_energy_eV_per_atom": -0.905, "energy_above_hull_meV_per_atom": 13, "cohesive_energy_eV_per_atom": 6.29, "band_gap_eV": 0.0, "states_at_fermi_level_per_eV_per_atom": 0.5, "unenhanced_sommerfeld_coefficient_mJ_per_K2_per_mol_of_atoms": 1.17, "density_g_per_cm3": 7.28, "volume_Å3_per_atom": 18.03, "magnetic_order": "none", "formation_energy_with_spin_orbit_eV_per_atom": -0.905, "band_gap_with_spin_orbit_eV": 0.0, "states_at_fermi_level_with_spin_orbit_per_eV_per_atom": 0.5, "dimensions_of_bonding": 3, "is_polar": false, "nearest_neighbours_Å": {"Zr–C": 2.34, "Zr–Sb": 3.02}, "neighbours": {"Zr": "3 C at 2.34 Å, 3 Sb at 3.02 Å and 9 Zr (3 at 3.15 and 6 at 3.46 Å)", "C": "6 Zr at 2.34 Å [CZr₆ octahedron, angles 85 to 95°]", "Sb": "6 Zr at 3.02 Å and 6 Sb at 3.46 Å [distorted anticuboctahedron]"}, "lowest_mixture_of_other_formulas": [{"formula": "Zr3C2Sb", "space_group": "P6_3/mmc", "share_of_atoms": 0.75, "formation_energy_eV_per_atom": -0.952, "structure_is_from": "OQMD"}, {"formula": "ZrSb", "space_group": "Cmcm", "share_of_atoms": 0.25, "formation_energy_eV_per_atom": -0.814, "structure_is_from": "the Materials Project"}], "energy_above_that_mixture_meV_per_atom": 13}, "structure": {"cell": {"a": 3.459, "c": 13.926}, "sites": [["Zr", "4f", "1/3", "2/3", 0.5876], ["C", "2a", 0, 0, 0], ["Sb", "2c", "1/3", "2/3", 0.25]], "relaxed_in": "r²SCAN", "before_relaxation": {"source": "a calculated one, made by putting other elements into a structure from the Materials Project or the Crystallography Open Database and relaxing it with the learned potential PET-OMat", "space_group": "P6_3/mmc", "cell": {"a": 3.452, "c": 13.991}, "sites": [["Zr", "4f", "1/3", "2/3", 0.5871], ["C", "2a", 0, 0, 0], ["Sb", "2c", "1/3", "2/3", 0.25]]}}, "notes_on_the_results": {"notes": ["Through its 3 C, Zr shares edges with 3 Zr, and corners with 9 Zr (Zr–C–Zr 95 to 180°). That count leaves out Sb.", "The relaxed crystal is itself among the listed phases, one from Alexandria.", "No lower state came from starting with parallel or opposed spins."]}, "run_times": {"relaxation_and_ground_state": ["The learned potential PET-MAD, first guess at the structure, which DFT may not use (8 atoms): 11 s on 4 vCPUs (AMD EPYC).", "r²SCAN single point, 8 runs (8 atoms): from 7 s (300 k-points, light settings) to 14 s (300 k-points, spin-polarised, light settings) on 4 vCPUs (AMD EPYC), summing to 81 s.", "r²SCAN single point, 3 runs (spin-polarised, light settings): from 12 s (16 atoms, 150 k-points) to 31 s (32 atoms, 108 k-points) on 16 vCPUs (AMD EPYC), summing to 56 s.", "r²SCAN relaxation (8 atoms, 363 k-points, 6 steps): 15 s on 4 vCPUs (AMD EPYC).", "r²SCAN relaxation (8 atoms, 784 k-points, 4 steps): 9 s on 16 vCPUs (AMD EPYC).", "r²SCAN single point with band energies (8 atoms, 363 k-points, bands at 144 k-points): 14 s on 4 vCPUs (AMD EPYC).", "r²SCAN single point with density of states (8 atoms, 243 k-points, 1,944-point k-mesh for the density of states): 9 s on 4 vCPUs (AMD EPYC).", "r²SCAN+SOC single point with density of states (8 atoms, 243 k-points, 1,944-point k-mesh for the density of states): 16 s on 16 vCPUs (AMD EPYC).", "Together these used 30 vCPU-minutes."]}}